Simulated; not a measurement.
{"formula": "In2Sn3F8", "space_group": "C2/c", "property": "lattice thermal conductivity", "of": {"temperature_K": 600}, "method": {"name": "the phonons' Boltzmann equation by relaxation times, with three-phonon and isotope scattering, and wave-like tunnelling between branches, on forces from r²SCAN+rVV10", "program": "The DFT code and phono3py 4.13, with our own scripts for the force constants", "known_error": "In our tests near 300 K, some in PBEsol, crystals that were too anharmonic for this method or had imaginary modes came out at 0.3 to 4 times the measured value."}, "notes": ["The crystal is taken as perfectly ordered, and any mixing of its elements on one kind of site, as in a solid solution, would usually lower the conductivity, and greatly if their masses differ widely.", "An element's sites are numbered in the order in which the structure lists them.", "Wavevectors q are in the reciprocal axes of the conventional cell.", "The values leave out spin–orbit coupling.", "The remaining notes are on the crystal's structure and ground state.", "The gap of a halide in r²SCAN+rVV10 is typically 25 to 35% too narrow, by our tests."], "caution": "Some of these results are doubtful; see the notes after them.", "values": {"conductivity_W_per_m_K": null}, "structure": {"cell": {"a": 12.063, "b": 7.823, "c": 12.432, "beta": 103.98}, "sites": [["In", "8f", 0.2716, 0.1696, 0.3565], ["Sn", "4e", 0, 0.9228, 0.25], ["Sn", "8f", 0.1179, 0.2128, 0.0393], ["F", "8f", 0.0862, 0.0983, 0.3657], ["F", "8f", 0.1359, 0.0365, 0.1777], ["F", "8f", 0.2014, 0.3572, 0.1729], ["F", "8f", 0.227, 0.4027, 0.9614]], "relaxed_in": "r²SCAN+rVV10", "starting_structure": "a calculated one from the Alexandria database"}, "ground_state": {"method": "r²SCAN+rVV10", "program": "dft", "energy_above_hull_meV_per_atom": 110, "magnetic_order": "none"}, "notes_on_the_results": {"notes": ["The conductivity isn't settled, since the fitted force constants give imaginary phonons, among them one of 13i cm⁻¹ at q = (0, 2/3, 0) (in the Brillouin zone of C2/c), with 43% of its kinetic energy on Sn (29% on Sn2 and 14% on Sn1), 35% on F (15% on F1) and 22% on In, so the crystal may be unstable at 0 K in this method, though the error from the fit or the k-points can be as large in a soft mode.", "With the imaginary modes simply left out, phono3py gives 0.62 W/(m K) at 600 K, as a mean over directions, with principal values from 0.54 to 0.73. That is by relaxation times and tunnelling, and without four-phonon scattering. It may be far off, and counts as no value. In our test in DFT, five real crystals with modes of up to 110i cm⁻¹ came out at 0.3 to 1.9 times their measured conductivities.", "Its harmonic spectrum, by frozen waves, leaves it unsettled whether any mode is imaginary. The lowest came out at 11i cm⁻¹ at q = (0, 2/3, 0).", "The remaining notes are on the crystal's structure and ground state.", "The crystal's relaxation moved far from the starting structure.", "The crystal's strongest bonds, judged by their lengths, formed chains before its relaxation, and now form a three-dimensional network.", "Started from a learned potential's guess instead, DFT relaxes the crystal into another form, with space group C2/c and 19.93 Å³ per atom, which is 18 meV per atom lower, and which the energy above the hull doesn't count."]}, "run_times": {"this_property": ["Drawing of randomly displaced supercells: 3 s on 4 vCPUs (AMD EPYC).", "r²SCAN+rVV10 single point, 70 runs: from 8 s (78 atoms, 2 k-points) to 37 s (104 atoms, 2 k-points) on 16 vCPUs, summing to 20 min.", "r²SCAN+rVV10 single point, 4 runs (78 atoms, 1 k-point): 12 to 22 s each on 4 vCPUs (AMD EPYC), summing to 65 s.", "r²SCAN DFPT permittivity and Born charges with their ground state (26 atoms, 18 k-points, further k-points of its own for the field's response): 39 s on 16 vCPUs (AMD EPYC).", "phono3py, harmonic phonons, after a fit of force constants to given forces (26 atoms, 350 q-points): 3.6 min on 16 vCPUs (AMD EPYC).", "phono3py, phonon Boltzmann transport by relaxation times with three-phonon scattering, after a fit of force constants to given forces (26 atoms, 350 q-points): 9.2 min on 16 vCPUs (AMD EPYC).", "Together these used 8.9 vCPU-hours."]}}